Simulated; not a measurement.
{"formula": "Ga4TiO8", "space_group": "C2/m", "property": "point defect", "of": {"defect": "Ce on Ga's site", "site": ["Ga", "4i", 0.2402, 0, 0.6362]}, "method": {"name": "HSE06 supercell at one k-point, with the atoms held where r²SCAN left them after a search in PBEsol, and corrected for its size", "program": "VASP 6.6.1, with our DFT code for the band gap and the permittivities, and pydefect 0.10.1 for the correction", "known_error": "Levels of a 4f shell weren't checked against measurement, but in r²SCAN Eu's lay 1.1 and 2.9 eV nearer the valence band, in two crystals, than an empirical model of spectra puts them."}, "notes": ["Charges from +1 to −1 were calculated, in a supercell of 65 atoms whose images lie 9.5 Å apart. There, at one mean-value k-point, away from Γ, VASP relaxed eleven defect structures with PBEsol, and then, with r²SCAN, the best at each charge that the defect held. A relaxation stops, often at its first step in the second functional, once it is predicted to gain under 4 meV more in the first or 8 meV in the second, and that gain is counted. One that runs out of steps may have up to 50 meV left. The size correction (after Kumagai and Oba) uses a static permittivity of 10 to 79 by axis. Of two sites it is on the one that is lowest at a charge of +1, by 0.38 eV in PBEsol. Its other charges were started only there, and on another site its levels may differ.", "Only the nearest neighbours are listed, so longer bonds may be left out.", "In such a compound of Ti, HSE06's gap may be too wide as well as too narrow, and the levels' depths err with it.", "The remaining notes are on the crystal's structure and ground state.", "The gap in r²SCAN is typically 20 to 30% too narrow, by our tests."], "caution": "Some of these results are doubtful; see the notes after them.", "values": {"host_band_gap_eV": 4.26, "stable_charges": [1, 0], "further_charges_may_be_stable": true, "transition_levels": [{"charges": "+1/0", "above_valence_band_eV": 3.44, "below_conduction_band_eV": 0.82}]}, "structure": {"cell": {"a": 12.234, "b": 3.023, "c": 9.495, "beta": 124.29}, "sites": [["Ga", "4i", 0.2402, 0, 0.6362], ["Ga", "4i", 0.4642, 0, 0.2877], ["Ti", "2a", 0, 0, 0], ["O", "4i", 0.1076, 0, 0.6891], ["O", "4i", 0.1657, 0, 0.2202], ["O", "4i", 0.3547, 0, 0.5406], ["O", "4i", 0.4428, 0, 0.0794]], "relaxed_in": "r²SCAN", "starting_structure": "a calculated one from the Materials Project"}, "ground_state": {"method": "r²SCAN", "program": "our DFT code", "energy_above_hull_meV_per_atom": 5, "magnetic_order": "none"}, "notes_on_the_results": {"notes": ["VASP then ran HSE06 on two of the defect's structures and on the perfect cell, with the atoms held. Those are the states that were stable in r²SCAN or might become so, with any other spin that lay lowest in PBEsol but that neither of the two could hold, and the hybrid hasn't tested any other charge. The valence-band top is the perfect cell's highest level, moved by r²SCAN's step from its k-point to the true top, and the gap of 4.3 eV is HSE06's by our DFT code.", "As the Fermi level rises through the gap, the defect's charge goes from +1 to 0. (+1/0) lies 3.44 eV above the valence-band top and 0.82 eV below the conduction-band bottom. No negative state was found to be stable in the gap (but no starting structure put a second electron into the first one's distortion).", "Counting from the valence-band top, the study from r²SCAN's energies, in the same gap, has (+1/0) at 2.73 eV. That study's energy at a charge of 0 isn't plain r²SCAN's, whose self-interaction tends to spread a carrier. The trapped electron's energy is taken from its orbital, as calculated in the same structure without that carrier. Not all of that study's levels are settled.", "At a charge of +1, it has 6 O at 2.10 to 2.36 Å, where Ga had 6 O at 1.92 to 2.06 Å, and lies 0.3 Å off the site. At a charge of 0, with one unpaired electron and 96% of the atoms' spin on one Ce, it has 6 O at 2.16 to 2.40 Å, where Ga had 6 O at 1.92 to 2.06 Å, and lies 0.3 Å off the site.", "At a charge of +1, HSE06 leaves a force of 0.9 eV/Å, net of any in the perfect cell, on an atom, so that state might gain up to some tenths of an eV by relaxing. With self-interaction taken out, the study in r²SCAN traps an electron 1.54 eV from the conduction-band bottom, at a charge of 0. Methods can differ by half an eV or more on such a carrier, even on one structure.", "Where Ce has a partly filled d or f shell, its levels are less sure, since its structures and spins come from semilocal functionals, and a hybrid too can misplace such a shell. Spin–orbit coupling is left out, though it is strong in the f shell of Ce. At a charge of −1 the extra electrons spread widely from each of the search's usual starting structures that settled in PBEsol, whose conduction band lies too low. So four distorted starting structures were relaxed again at a k-point where that band lies 0.05 eV higher. None gave a settled structure with those electrons localised in the gap. A DX centre isn't ruled out."]}, "run_times": {"this_property": ["Our DFT code, r²SCAN single point (13 atoms, 81 k-points): 9 s on 4 vCPUs (AMD EPYC).", "Our DFT code, HSE06 single point with band energies (13 atoms, 81 k-points, bands at 1 k-point): 51 s on 16 vCPUs (AMD EPYC).", "Our DFT code, r²SCAN single point with band energies (13 atoms, 135 k-points, bands at 4 k-points): 10 s on 4 vCPUs (AMD EPYC).", "Our DFT code, r²SCAN DFPT Γ-point phonons, permittivity and Born charges with their ground state (13 atoms, 81 k-points, further k-points of its own for the field's response): 31 s on 16 vCPUs (AMD EPYC).", "Our DFT code, r²SCAN DFPT Γ-point phonons with their ground state (13 atoms, 240 k-points): 30 s on 16 vCPUs (AMD EPYC).", "pydefect, finite-size charge corrections, 16 runs: 2 to 3 s each on 4 vCPUs (AMD EPYC), summing to 42 s.", "Its runs, timed or not, include those on the perfect crystal, and the semilocal search for the defect's structures."]}}